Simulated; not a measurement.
{"formula": "Sr2ScGaO5", "space_group": "Ima2", "property": "point defect", "of": {"defect": "Sr vacancy"}, "method": {"name": "r²SCAN supercell at one k-point, searched from several starting structures in PBEsol, corrected for its size, and set against HSE06's band edges", "program": "VASP 6.6.1, with our DFT code for the band edges and the permittivity, and pydefect 0.10.1 for the correction", "known_error": "This sort of defect wasn't checked systematically, but donors' levels deeper than 0.1 eV were 0.4 eV from measured ones on average, and anion vacancies' 0.6 eV, and localised holes were up to 0.8 eV too deep; formation energies were 0.5 eV off for Schottky and Frenkel pairs, nearly all in halides, and a like calculation of neutral oxygen vacancies was 0.8 eV off."}, "notes": ["Charges from +2 to −2 were calculated, in a supercell of 90 atoms whose images lie 11.8 Å apart. There, at one mean-value k-point, away from Γ, VASP relaxed 50 defect structures with PBEsol, and then, with r²SCAN, the best at each charge that the defect held. A relaxation stops, often at its first step in the second functional, once it is predicted to gain under 4 meV more in the first or 8 meV in the second, and that gain is counted. One that runs out of steps may have up to 50 meV left. The size correction (after Kumagai and Oba) uses a static permittivity of 12 to 21 by axis.", "At a charge of 0 or above, the vacancy's holes can bond the anions around it in many ways. So further starting structures brought those anions together, or moved one towards the empty site. The most promising new structures, if any, were also relaxed in r²SCAN, and count where it finds them clearly lower. A still lower one isn't ruled out.", "The remaining notes are on the crystal's structure and ground state.", "The gap in r²SCAN is typically 20 to 30% too narrow, by our tests."], "caution": "Some of these results are doubtful; see the notes after them.", "structure": {"cell": {"a": 15.112, "b": 5.925, "c": 5.697}, "sites": [["Sr", "8c", 0.1116, 0.0205, 0], ["Sc", "4a", 0, 0, 0.4937], ["Ga", "4b", 0.25, 0.5722, 0.0238], ["O", "4b", 0.25, 0.6592, 0.3447], ["O", "8c", 0.012, 0.7465, 0.2459], ["O", "8c", 0.1441, 0.0663, 0.4721]], "relaxed_in": "r²SCAN", "starting_structure": "a calculated one from the Materials Project"}, "values": {"host_band_gap_eV": 4.5, "stable_charges": [2, 0, -1, -2], "further_charges_may_be_stable": true, "transition_levels": [{"charges": "+2/0", "above_valence_band_eV": 0.18, "below_conduction_band_eV": 4.32}, {"charges": "0/-1", "above_valence_band_eV": null, "below_conduction_band_eV": null}, {"charges": "-1/-2", "above_valence_band_eV": 1.05, "below_conduction_band_eV": 3.45, "kind": "hole localised at the defect"}], "formation_energy_with_fermi_level_at_valence_band_top_eV": {"+2": 3.72, "0": 4.09, "-1": 4.34, "-2": 5.4}, "formation_energy_with_fermi_level_in_mid_gap_eV": 0.9, "growth_for_these_energies": {"favours_the_defect": "most", "chemical_potentials_from_elements_at_0_K_eV": {"Sr": -5.18}, "in_equilibrium_with": ["O₂ gas at 1000 K and 1 bar", "solid Sc₂O₃ from the Materials Project", "solid Sr₃Ga₄O₉ from the Materials Project"]}, "opposite_growth": {"chemical_potentials_from_elements_at_0_K_eV": {"Sr": -2.02}, "in_equilibrium_with": ["solid SrSc₂O₄ from the Materials Project", "solid SrGa₄ from the Materials Project", "solid SrO from the Materials Project"], "adds_to_formation_energy_eV": 3.17}, "unpaired_electrons": {"+2": 0, "0": 0, "-1": 1, "-2": 0}, "capture_of_a_carrier": {"charge_before": -1, "captures": "electron", "zero_phonon_line_eV": 3.45, "relaxation_energy_eV": 1.2, "mean_phonon_energy_meV": 57, "huang_rhys_factor": 20.9, "classical_barrier_to_nonradiative_capture_eV": 1.06, "emission_peak_if_radiative_eV": 2.25, "emission_width_at_300_K_eV": 0.69}}, "ground_state": {"method": "r²SCAN", "program": "our DFT code", "energy_above_hull_meV_per_atom": 0, "magnetic_order": "none"}, "notes_on_the_results": {"notes": ["Aligned by the mean electrostatic potential, HSE06's valence-band top lies 0.76 eV below r²SCAN's, and its conduction-band bottom 0.33 eV above r²SCAN's, whose gap is 3.41 eV with the supercell's settings. Unless it is said below, a deep level stays put while those edges move, so its depth changes by that edge's shift.", "The level (+2/0) is where those two charges cross, but the charge +1 may be stable between them, since its electron might trap itself in so polar a crystal, and no distortion that would trap it was calculated. The charge of 0 may not be stable at all, since the state at a charge of +1 may lie lower. The level (0/−1) isn't settled, since if the localised hole comes out too deep, it comes out too near the valence band. The crossing (0/−2) doesn't depend on that, and lies 0.66 eV above the valence-band top. At the level (−1/−2) the hole is localised on a pair of O that were 2.80 Å apart. Its energy is taken from the orbital that it empties, in the distorted cell with that orbital filled, since r²SCAN would spread it out, and moves with the valence-band top from r²SCAN to HSE06.", "At a charge of −2, its 7 nearest O (at first 2.50 to 2.75 Å away) move by 0.1 to 0.3 Å outwards. At a charge of 0, one O atom nearby moves 1.3 Å towards the site, and then has 1 O at 1.52 Å. At a charge of +2, one O atom nearby moves 1.8 Å towards the site, and then has 2 O at 1.46 to 1.51 Å, while one other O atom moves 0.9 Å towards the site. At a charge of −1 the defect has the localised hole. It is shared by two O, which close from 2.80 to 2.48 Å and hold 44% and 38% of its orbital.", "At a charge of −1 the defect can capture an electron from the conduction-band bottom, which frees 3.45 eV. The atoms then move, by 2.8 amu^½ Å in mass-weighted distance, and give 1.20 eV to phonons, so the emission peaks at 2.25 eV. Of that relaxation, 0.34 eV is the correction for the cell's size, mostly for the ions' polarisation beyond it. The motion and its forces are only those within the cell. By the forces that set off that motion, the phonons' mean energy is 57 meV, and so the Huang–Rhys factor is 21. That makes the band 0.62 eV wide at half its height in the cold, and 0.69 eV at 300 K. The two states' parabolas cross 1.1 eV up, which is the classical barrier to capture without light. Any error in HSE06's gap passes into these energies. Stiff modes rule the phonons' mean energy, so the Huang–Rhys factor is a lower bound. The electron is taken from its band's edge, though by this method it first traps itself in this crystal, by perhaps 0.18 eV, which would lower the zero-phonon line by as much. In our tests in GaN, this method's emission peaks were 0.15 to 0.9 eV too low.", "These further numbers aren't settled. A state at a charge of +1 isn't counted, since this method can't put a further, loosely held hole on the same footing as the trapped first one. If it is counted, then by r²SCAN's own states, at +2, +1, 0, −1 and −2, without the trapped one, the metastable (+2/+1) lies 0.61 eV above the valence-band top. A carrier in a wide orbital is counted from its band edge there, and moves with it from r²SCAN to HSE06. The energy of so spread a hole depends on the cell. At its one k-point, the perfect crystal's highest filled level lies 0.28 eV below the valence-band top.", "By this method a hole also traps itself in the perfect crystal, by 0.45 eV, so no more than the rest of its depth binds it to the defect.", "These numbers aren't settled, and are only for information. Counted from the valence-band top, the runs put the level (0/−1) at 0.26 eV.", "O₂ is taken as no richer than at 1000 K and 1 bar, and all else is at 0 K. With the Fermi level less than 1.80 eV below the conduction-band bottom its energy is below zero, so it would form until it had pushed the Fermi level back.", "The level (+2/0) lies inside r²SCAN's own valence band, and would leave the gap if it moved with that edge to HSE06's. By this method, the last hole at a charge of +2 is bound hardly more deeply, if at all, than one that traps itself in the perfect crystal, which gains 0.45 eV with its self-interaction avoided. So it may belong or pass to the host, and that charge may not be stable. Only the nearest neighbours are listed, so longer bonds may be left out. HSE06 often makes so wide a gap too narrow, by a few tenths of an eV or, in the widest, by over 2 eV, so levels may lie further from one edge or both than is given, and one just inside the true gap may be missed. The edges' error also passes into the formation energies of charged states, and of those with a shallow or localised carrier."]}, "run_times": {"this_property": ["Our DFT code, r²SCAN single point (18 atoms, 32 k-points): 11 s on 4 vCPUs (AMD EPYC).", "Our DFT code, HSE06 single point (18 atoms, 32 k-points): 54 s on 16 vCPUs (AMD EPYC).", "Our DFT code, r²SCAN single point with band energies (18 atoms, 75 k-points, bands at 4 k-points): 16 s on 4 vCPUs (AMD EPYC).", "Our DFT code, r²SCAN DFPT Γ-point phonons, permittivity and Born charges with their ground state (18 atoms, 32 k-points, further k-points of its own for the field's response): 6.7 min on 4 vCPUs (AMD EPYC 7R43).", "pydefect, finite-size charge corrections, 48 runs: 2 to 5 s each on 4 vCPUs (AMD EPYC), summing to 1.9 min.", "Its runs, timed or not, include those on the perfect crystal, and any on an element, but not those behind its hull of competing phases."]}}